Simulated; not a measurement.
{"formula": "Cs3Sn2Br9", "space_group": "P-3m1", "property": "lattice thermal conductivity", "of": {"temperature_K": 300}, "method": {"name": "the phonons' Boltzmann equation by relaxation times, with three-phonon and isotope scattering but none by electrons, and wave-like tunnelling between branches, on forces from r²SCAN+rVV10", "program": "The DFT code and phono3py 4.13, with our own scripts for the force constants", "known_error": "In our tests near 300 K, some in PBEsol, crystals that were too anharmonic for this method or had imaginary modes came out at 0.3 to 4 times the measured value."}, "notes": ["The crystal is taken as perfectly ordered, and any mixing of its elements on one kind of site, as in a solid solution, would usually lower the conductivity, and greatly if their masses differ widely.", "An element's sites are numbered in the order in which the structure lists them.", "The supercells' electrons are smeared by 0.2 eV, which weakens any anomaly that comes from the Fermi surface.", "The values leave out spin–orbit coupling."], "caution": "Some of these results are doubtful; see the notes after them.", "structure": {"cell": {"a": 7.744, "c": 9.526}, "sites": [["Cs", "1a", 0, 0, 0], ["Cs", "2d", "1/3", "2/3", 0.3388], ["Sn", "2d", "1/3", "2/3", 0.8157], ["Br", "3e", 0.5, 0, 0], ["Br", "6i", 0.1677, 0.8323, 0.6659]], "relaxed_in": "r²SCAN+rVV10", "starting_structure": "a calculated one from the Alexandria database"}, "values": {"conductivity_W_per_m_K": null}, "ground_state": {"method": "r²SCAN+rVV10", "program": "dft", "energy_above_hull_meV_per_atom": 12, "magnetic_order": "none"}, "notes_on_the_results": {"notes": ["The conductivity isn't settled, since the fitted force constants give imaginary phonons, among them one of 81i cm⁻¹ at Γ, with 90% of its kinetic energy on Br (76% on Br1 and 15% on Br2). That may be the fit's error or a real instability.", "With the imaginary modes simply left out, phono3py gives 0.55 W/(m K) at 300 K, as a mean over directions, with principal values from 0.31 to 0.67. That is by relaxation times and tunnelling, and without four-phonon scattering. It may be far off, and counts as no value. In our test in DFT, five real crystals with modes of up to 110i cm⁻¹ came out at 0.3 to 1.9 times their measured conductivities.", "In r²SCAN+rVV10 the crystal has no gap, or one of under 0.1 eV. Heat that electrons carry, which is most of a good metal's, is left out, and so is their scattering of phonons. In our test, InAs, InSb and black phosphorus, whose calculated gaps are under 0.1 eV, came within 13% of their measured conductivities. Cu, TiC and θ-TaN came within 15% of the lattice's part in published calculations that have that scattering, but W was 4 times as high. Al was about 2 to 3.5 times as high as published even without it. TiN, HfN, TaC and NbC, which were checked for their high values, were 4 to 9 times as high as published lattice parts.", "Its harmonic spectrum, by frozen waves, leaves it unsettled whether any mode is imaginary. The lowest came out at 102i cm⁻¹ at Γ. This metal's bands cross so steeply that the k-mesh of its ground state shows a gap. In our test on such a metal, KMo₃Se₃, a strongly imaginary mode vanished with three times the k-points along its chains.", "The remaining notes are on the crystal's structure and ground state.", "The ground state's bands, in r²SCAN+rVV10, touch or overlap only slightly, and that functional can close a real gap."]}, "run_times": {"this_property": ["Drawing of randomly displaced supercells: 1 s on 4 vCPUs (AMD EPYC).", "r²SCAN+rVV10 single point, 90 runs: from 7 s (42 atoms, 2×2×2 k-mesh) to 2.4 min (70 atoms, 16 k-points) on 16 vCPUs, summing to 36 min.", "phono3py, harmonic phonons, after a fit of force constants to given forces (14 atoms, 567 q-points): 36 s on 16 vCPUs (AMD EPYC).", "phono3py, phonon Boltzmann transport by relaxation times with three-phonon scattering, after a fit of force constants to given forces (14 atoms, 567 q-points): 2.3 min on 16 vCPUs (AMD EPYC).", "Together these used 10 vCPU-hours."]}}